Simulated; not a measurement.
{"formula": "AgTeCl", "space_group": "C2/m", "property": "plasma frequency and Fermi velocity", "method": {"name": "r²SCAN+rVV10", "program": "The DFT code and BoltzTraP2 26.3.1", "known_error": "In our tests on 28 metals, its plasma frequencies missed the measured ones by 13% in the median and were mostly too high, most of all in the magnets Fe and FeSn, at 1.7 and 2.6 times the measured."}, "notes": ["BoltzTraP2 interpolated the bands from 2542 irreducible k-points. The sums over the Fermi surface are at 300 K, without spin–orbit coupling. The plasma frequency is Drude's, unscreened. All electrons are taken to have one mean free path λ, which isn't calculated. Correlations that make electrons heavier are left out."], "structure": {"cell": {"a": 8.987, "b": 7.761, "c": 4.968, "beta": 94.73}, "sites": [["Ag", "4g", 0, 0.2368, 0], ["Te", "4i", 0.3925, 0, 0.2936], ["Cl", "4i", 0.1412, 0, 0.7764]], "relaxed_in": "r²SCAN+rVV10", "starting_structure": "a calculated one from the Alexandria database"}, "values": {"plasma_frequency_eV": 2.4, "rms_fermi_velocity_1e5_m_per_s": 4.33, "resistivity_times_mean_free_path_1e-16_ohm_m2": 40.9, "lowest_plasma_frequency_eV": 1.0, "highest_plasma_frequency_eV": 3.54, "resistivity_times_mean_free_path_along_best_axis_1e-16_ohm_m2": 21.6, "resistivity_times_mean_free_path_along_worst_axis_1e-16_ohm_m2": 140}, "ground_state": {"method": "r²SCAN+rVV10", "program": "dft", "energy_above_hull_meV_per_atom": 110, "magnetic_order": "none"}, "notes_on_the_results": {"notes": ["The plasma frequency is 3.54 eV at 7° from c, 1.94 along b and 1.00 at 7° from the normal to the bc plane, with a root mean square of 2.40. On their own k-mesh, these sums have 0.34 states per eV and atom at the Fermi level.", "The resistivity times λ is 21.6 × 10⁻¹⁶ Ω m² at 9° from c, 50.2 along b and 140 at 9° from the normal to the bc plane, with a harmonic mean of 40.9."]}, "run_times": {"this_property": ["r²SCAN+rVV10 single point with band energies, 8 runs (6 atoms, 288 k-points): from 9 s (bands at 129 k-points) to 28 s (bands at 1,271 k-points) on 16 vCPUs (Intel Xeon), summing to 2.4 min.", "BoltzTraP2, band interpolation and Boltzmann transport, 4 runs (6 atoms, 2 bands): from 4 s (129 irreducible k-points) to 27 s (2,542 irreducible k-points) on 4 vCPUs (AMD EPYC), summing to 39 s.", "Together these used 42 vCPU-minutes."]}}